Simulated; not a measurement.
{"property": "migration barrier, by several methods", "host": "SiO2", "host_structure": "α-quartz", "defect": "interstitial Mg", "charge": 2, "unpaired_electrons": 0, "definition": "The highest point of the lowest path that was found on which the guest can travel without end in at least one direction, counted from the defect's lowest form (a form is a relaxed local minimum), at a fixed charge and spin. As for diffusion in equilibrium, the path needn't pass through that form, though a guest that starts there has to get out of it first. The guest may take a host atom's site while that atom stays beside it (within 3.3 Å for the lowest form, unless the path has a lower one, and about 4.7 Å on the way, or 0.3 Å more in the larger cell). It leaves out the energy to form the defect, and any trapping at others. That path is r²SCAN's, for travel along [0 0 1]. Only this charge was tried. It needn't be the stable one at a given Fermi level.", "in_every_method": "The structures are r²SCAN's, in fixed supercells on the host's r²SCAN lattice, and the other methods' values are at those. A method shares the doubts of those that it builds on. There is no zero-point, thermal or spin–orbit term, and the two functionals have no added dispersion term. The values are for supercells with no spin polarisation, and a state with opposite moments on two parts of the defect can be lower. A charged cell has a uniform background, and no correction, which would nearly cancel in a barrier.", "check_against_measurements": "The only measured barriers of interstitials in oxides were of H, Li and He in TiO₂, SnO₂ and In₂O₃. The methods agreed far better with each other than with those. The search can miss a lower form or path, which no later method would mend, and a measured barrier can include trapping or be along a harder direction.", "methods": [{"method": "r²SCAN", "program": "dft", "how": "Plane-wave PAW DFT, on the host's r²SCAN lattice, with the supercell fixed and all atoms free. Forms were relaxed from many starts and joined by climbing-image elastic bands, in r²SCAN at 420 eV, in 72 sites with one mean-value k-point. The search then went on from its low forms and hops in 243 sites with the Γ point. In all it took 73 relaxations and 36 bands in r²SCAN. r²SCAN's barrier is from single points on the deciding structures, at 520 eV with one mean-value k-point. Those runs were made earlier, and aren't among the times below.", "known_error": "It missed 5 measured barriers in oxides by 0.42 eV on average (at worst 1.16 too low).", "barrier_eV": 0.12}, {"method": "HSE06", "program": "dft", "how": "r²SCAN's value, plus the change from r²SCAN to HSE06 in self-consistent single points, in 72 sites at 520 eV with one mean-value k-point.", "known_error": "It missed 5 measured barriers in oxides by 0.44 eV on average (at worst 1.17 too low).", "barrier_eV": 0.1}, {"method": "RPA+ on r²SCAN's orbitals", "program": "dft", "how": "r²SCAN's value, plus the change from r²SCAN to exact exchange with random-phase correlation and a local short-range correction, evaluated once on r²SCAN's orbitals. That is for the whole cell of 72 sites at 500 eV, without the cores' correlation, at the one k-point (½, ½, 0).", "known_error": "It missed 5 measured barriers in oxides by 0.47 eV on average (at worst 1.16 too low). Another k-point moved its change by up to 0.24 eV in a test with a small gap, and by 0.03 or less in four others.", "barrier_eV": 0.1, "each_run_with_its_scf": ["6.5 minutes on 32 vCPUs, with 14 GiB", "6.6 minutes on 32 vCPUs, with 14 GiB"]}, {"method": "RPA+ on HSE06's orbitals", "program": "dft", "how": "HSE06's value, plus the change from HSE06 to exact exchange with random-phase correlation and a local short-range correction, evaluated once on HSE06's orbitals. That is for the whole cell of 72 sites at 500 eV, without the cores' correlation, at the one k-point (½, ½, 0).", "known_error": "It missed 5 measured barriers in oxides by 0.47 eV on average (at worst 1.16 too low). Other k-points moved its change by up to 0.05 eV in five hops in Si and Ge.", "barrier_eV": 0.09, "each_run_with_its_scf": ["7.8 minutes on 32 vCPUs, with 17 GiB", "7.5 minutes on 32 vCPUs, with 18 GiB"]}, {"method": "CCSD(T) embedded in RPA+", "program": "dft", "how": "The value in RPA+ on HSE06's orbitals, plus the change when coupled cluster with singles, doubles and perturbative triples replaces it for 56 electrons on and around 1 Mg, 6 O and 3 Si, in the same cell and at the same k-point. It keeps about 8 to 11 virtual natural orbitals for each occupied one, with an MP2 correction for more. The rest of the crystal stays in RPA+.", "known_error": "It missed 5 measured barriers in oxides by 0.46 eV on average (at worst 1.13 too low). A larger region or more virtual orbitals moved it by up to 0.03 eV in five simple closed-shell hops.", "barrier_eV": 0.09, "each_run_with_its_scf_and_rpa": ["24.9 minutes on 32 vCPUs, with 32 GiB", "24.5 minutes on 32 vCPUs, with 32 GiB"]}], "warnings_in_those_runs": {"correlation_precision": "With these settings, the correlated method runs partly below double precision."}, "structures": {"about": "r²SCAN's places in the smaller cell, in Å, of the atoms near the change, at the minimum and then at the saddle, where like atoms are paired by nearness. The saddle needn't lie beside the minimum, so the arrows needn't show a single hop, and an atom's periodic image may be nearer to the guest than the place that is shown. A star marks CCSD(T)'s region.", "unit_cell_ang": [[4.921, 0.0, 0.0], [-2.46, 4.262, 0.0], [0.0, 0.0, 5.416]], "supercell_ang": [[9.842, 0.0, 0.0], [-4.921, 8.523, 0.0], [0.0, 0.0, 10.833]], "atoms": ["Mg* 0.00 0.00 0.00 → 0.04 0.08 -0.90", "O* -1.55 -0.69 -1.41 → -1.65 -0.73 -1.53", "O* 0.25 -1.97 -0.27 → 0.19 -1.79 -0.26", "O* 0.25 1.97 0.27 → 0.24 1.79 0.12", "O* 1.27 0.90 -1.69 → 1.43 1.11 -1.92", "O* -1.55 0.69 1.41 → -1.59 0.60 1.44", "O* 1.27 -0.90 1.69 → 1.30 -1.12 1.98", "Si* -1.23 -2.26 -0.98 → -1.29 -2.23 -0.90", "Si* 1.36 2.35 -0.91 → 1.40 2.44 -0.90", "Si* -1.23 2.26 0.98 → -1.20 2.08 0.93", "Si 1.36 -2.35 0.91 → 1.28 -2.32 0.91", "O 1.26 -1.22 -3.22 → 1.31 -1.08 -3.24", "Si 2.24 -0.09 -2.62 → 2.40 0.00 -2.73", "Si -2.52 -0.04 -2.62 → -2.65 -0.05 -2.71"]}, "run_times": ["r²SCAN single point, in the DFT code, 2 runs (73 atoms): 6 to 7 s each on 16 vCPUs (AMD EPYC).", "HSE06 single point, in the DFT code, 2 runs (73 atoms): 18 to 20 s each on 16 vCPUs (AMD EPYC).", "RPA+ single point on r²SCAN's orbitals, in the DFT code, 2 runs (73 atoms): 391 to 399 s each on 32 vCPUs (AMD EPYC).", "RPA+ single point on HSE06's orbitals, in the DFT code, 2 runs (73 atoms): 452 to 469 s each on 32 vCPUs (AMD EPYC).", "CCSD(T) within RPA+ single point on HSE06's orbitals, in the DFT code, 2 runs (73 atoms): 1,471 to 1,492 s each on 32 vCPUs (AMD EPYC)."]}